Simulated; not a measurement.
{"formula": "NdSbTe", "space_group": "P4/nmm", "property": "band gap", "method": {"name": "HSE06, without phonons or spin–orbit coupling", "program": "our DFT code", "known_error": "In our tests HSE06 closed several narrow gaps, of up to 0.3 eV, and an optical one of 0.75 eV. A zero can also be false where the real crystal has a lower symmetry."}, "notes": ["The calculation keeps the crystal's symmetry, so it could miss a gap that needs orbitals or charges to order, or atoms to pair.", "The remaining notes are on the crystal's structure and ground state.", "Nd is calculated as trivalent, with its 4f electrons held in the core, so their moment and levels are left out. Its PAW file is pslibrary's, regenerated with an added f projector that was set by agreement with VASP.", "The ground state's values with spin–orbit coupling are our DFT code's without it, plus the changes that VASP finds in r²SCAN, since our DFT code can't add it with our PAW files that hold 4f electrons in the core."], "caution": "Some of these results are doubtful; see the notes after them.", "values": {"band_gap_eV": 0.0}, "structure": {"origin_choice": 2, "cell": {"a": 4.32, "c": 9.549}, "sites": [["Nd", "2c", 0.25, 0.25, 0.2757], ["Sb", "2a", 0.75, 0.25, 0], ["Te", "2c", 0.25, 0.25, 0.6234]], "relaxed_in": "r²SCAN+rVV10", "starting_structure": "a calculated one from the Materials Project"}, "ground_state": {"method": "r²SCAN+rVV10", "program": "our DFT code", "energy_above_hull_meV_per_atom": 0, "band_gap_eV": 0.0, "band_gap_with_spin_orbit_eV": 0.0, "magnetic_order_without_4f_moments": "none"}, "notes_on_the_results": {"notes": ["The valence and conduction bands overlap, by at least 0.27 eV.", "With spin–orbit coupling a gap may open where bands touch or cross."]}, "run_times": {"this_property": ["Our DFT code, HSE06 single point with band energies (6 atoms, 147 k-points, bands at 11 k-points): 4.3 min on 16 vCPUs (AMD EPYC)."]}}